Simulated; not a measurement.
{"formula": "ZrNb14W", "space_group": "Cmmm", "property": "plasma frequency and Fermi velocity", "method": {"name": "r²SCAN", "program": "The DFT code and BoltzTraP2 26.3.1", "known_error": "In our tests on 28 metals, its plasma frequencies missed the measured ones by 13% in the median and were mostly too high, most of all in the magnets Fe and FeSn, at 1.7 and 2.6 times the measured."}, "notes": ["BoltzTraP2 interpolated the bands from 13520 irreducible k-points. The sums over the Fermi surface are at 300 K, without spin–orbit coupling. The plasma frequency is Drude's, unscreened. All electrons are taken to have one mean free path λ, which isn't calculated. Correlations that make electrons heavier are left out."], "values": {"plasma_frequency_eV": 6.59, "rms_fermi_velocity_1e5_m_per_s": 4.73, "resistivity_times_mean_free_path_1e-16_ohm_m2": 5.84, "lowest_plasma_frequency_eV": 6.02, "highest_plasma_frequency_eV": 7.42, "resistivity_times_mean_free_path_along_best_axis_1e-16_ohm_m2": 4.6, "resistivity_times_mean_free_path_along_worst_axis_1e-16_ohm_m2": 7.29}, "structure": {"cell": {"a": 6.629, "b": 9.37, "c": 9.32}, "sites": [["Zr", "2a", 0, 0, 0], ["Nb", "2c", 0.5, 0, 0.5], ["Nb", "2d", 0, 0, 0.5], ["Nb", "4e", 0.25, 0.25, 0], ["Nb", "4f", 0.25, 0.25, 0.5], ["Nb", "8n", 0, 0.2483, 0.249], ["Nb", "8o", 0.2579, 0, 0.2514], ["W", "2b", 0.5, 0, 0]], "relaxed_in": "r²SCAN", "starting_structure": "a calculated one from the Alexandria database"}, "ground_state": {"method": "r²SCAN", "program": "dft", "energy_above_hull_meV_per_atom": 41, "magnetic_order": "none"}, "notes_on_the_results": {"notes": ["The plasma frequency is 7.42 eV along a, 6.26 along b and 6.02 along c, with a root mean square of 6.59. On their own k-mesh, these sums have 1.35 states per eV and atom at the Fermi level.", "The resistivity times λ is 4.60 × 10⁻¹⁶ Ω m² along a, 6.30 along b and 7.29 along c, with a harmonic mean of 5.84."]}, "run_times": {"this_property": ["r²SCAN single point with band energies, 38 runs (16 atoms, 144 k-points): from 10 s (bands at 55 k-points) to 84 s (bands at 845 k-points) on 16 vCPUs, summing to 30 min.", "BoltzTraP2, band interpolation and Boltzmann transport, 5 runs (16 atoms): from 7 s (18 bands, 55 irreducible k-points) to 48 s (19 bands, 2,316 irreducible k-points) on 4 vCPUs (AMD EPYC), summing to 97 s.", "BoltzTraP2, band interpolation and Boltzmann transport, 2 runs (16 atoms, 19 bands): 2.9 min (6,636 irreducible k-points) and 12 min (13,520 irreducible k-points) on 32 vCPUs.", "Together these used 16 vCPU-hours."]}}